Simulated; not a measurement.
{"formula": "AgZn2AlS4", "space_group": "I-42m", "property": "spin–orbit splittings at the band edges", "method": {"name": "r²SCAN with spin–orbit coupling", "program": "dft", "known_error": "In our tests on 11 semiconductors with no atom heavier than tellurium, r²SCAN's split-off energies were typically 5% under the measured ones (in Carrier and Wei, arXiv:cond-mat/0403409), while its gaps are usually too narrow, and its spin splittings have had only one test against measurement (Sakano et al., arXiv:1205.3005)."}, "notes": ["The bands, and so the gap, were made self-consistent with spin–orbit coupling, with no atom moved.", "The remaining notes are on the crystal's structure and ground state.", "r²SCAN puts Cu's and Ag's filled d levels too high, so such a compound's gap is typically 0.6 to 1.1 eV too narrow, and can close."], "values": {"r²SCAN_gap_without_the_coupling_eV": 2.42, "r²SCAN_gap_with_the_coupling_eV": 2.42, "valence_top_at": "Γ", "conduction_bottom_at": "Γ", "valence_spin_splitting_meV": 0, "valence_spin_splitting_coefficient_α_eV_Å": "under 0.05", "conduction_spin_splitting_meV": 0, "conduction_spin_splitting_coefficient_α_eV_Å": "under 0.05"}, "structure": {"cell": {"a": 5.538, "c": 10.629}, "sites": [["Ag", "2a", 0, 0, 0], ["Zn", "4d", 0, 0.5, 0.25], ["Al", "2b", 0, 0, 0.5], ["S", "8i", 0.2292, 0.2292, 0.3711]], "relaxed_in": "r²SCAN", "starting_structure": "a calculated one from the Alexandria database"}, "ground_state": {"method": "r²SCAN", "program": "dft", "energy_above_hull_meV_per_atom": 13, "magnetic_order": "none"}, "notes_on_the_results": {"notes": ["Without the coupling, the valence edge at Γ has three levels within 123 meV. With it, the second pair of levels there lies 120 meV lower than the first, and the third 129 meV lower. The closest fit to one threefold level has a split-off energy of 14 meV. That doesn't count as a value, since unrelated levels can fit so small an energy by chance.", "Without the coupling, the conduction edge isn't a threefold level that lies clear of the other bands, so it gets no split-off energy.", "Spins at the valence edge: the band's two branches lie within 1 meV of each other. Near Γ they have no splitting that is linear in k, or one with a coefficient under 0.05 eV Å.", "Spins at the conduction edge: the band's two branches lie within 1 meV of each other. Near Γ they have no splitting that is linear in k, or one with a coefficient under 0.05 eV Å."]}, "run_times": {"this_property": ["r²SCAN+SOC single point with band energies (8 atoms, 75 k-points, with a search for the band edges): 43 s on 16 vCPUs (Intel Xeon)."]}}